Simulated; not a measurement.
{"formula": "AcCuZr2N4", "space_group": "Cmcm", "property": "spin–orbit splittings at the band edges", "method": {"name": "r²SCAN with spin–orbit coupling", "program": "dft", "known_error": "In our tests on 11 semiconductors with no atom heavier than tellurium, r²SCAN's split-off energies were typically 5% under the measured ones (in Carrier and Wei, arXiv:cond-mat/0403409), while its gaps are usually too narrow, and its spin splittings have had only one test against measurement (Sakano et al., arXiv:1205.3005)."}, "notes": ["The bands, and so the gap, were made self-consistent with spin–orbit coupling, with no atom moved.", "The crystal has an inversion, which with time reversal keeps every level twofold, so no band's spins are split.", "Coordinates of k are in the reciprocal axes of the conventional cell."], "caution": "The crystal's structure or ground state is in some doubt; see the notes after the results.", "values": {"r²SCAN_gap_without_the_coupling_eV": 0.32, "r²SCAN_gap_with_the_coupling_eV": 0.32, "valence_top_at": "Γ", "conduction_bottom_at": "near k = (0, 0.72, 0)", "valence_spin_splitting_meV": 0, "valence_spin_splitting_coefficient_α_eV_Å": 0, "conduction_spin_splitting_meV": 0, "conduction_spin_splitting_coefficient_α_eV_Å": 0}, "structure": {"cell": {"a": 3.372, "b": 11.199, "c": 11.316}, "sites": [["Cu", "4c", 0, 0.1645, 0.25], ["Ac", "4c", 0, 0.8987, 0.25], ["Zr", "8f", 0, 0.3646, 0.5558], ["N", "4a", 0, 0, 0], ["N", "4c", 0, 0.5647, 0.25], ["N", "8f", 0, 0.2624, 0.1045]], "relaxed_in": "r²SCAN", "starting_structure": "a calculated one from the Alexandria database"}, "ground_state": {"method": "r²SCAN", "program": "dft", "energy_above_hull_meV_per_atom": 2, "magnetic_order": "none"}, "notes_on_the_results": {"notes": ["Without the coupling, neither edge is a threefold level that lies clear of the other bands, so no split-off energy is given.", "The remaining notes are on the crystal's structure and ground state.", "In r²SCAN, a gap as narrow as this crystal's is often half the real one, or less."]}, "run_times": {"this_property": ["r²SCAN+SOC single point with band energies (16 atoms, 80 k-points, with a search for the band edges over many further k-points): 7.2 min on 16 vCPUs (Intel Xeon)."]}}